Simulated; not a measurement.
{"formula": "LiReO3", "space_group": "R3c", "property": "magnetic ground state among collinear orders", "method": {"name": "r²SCAN", "program": "dft", "known_error": "On oxides and halides that come out as metals without a U in our tests, it told rightly whether a magnet has a net moment or is an antiferromagnet in 25 of 44, and gave moments to 32 of 38 that have no magnetic order. Its competing phases and elements may have used one too. Put on one zero, their energies agreed within 0.13 meV per atom in nine of ten, but about one magnetic run in fifty ended in another state."}, "notes": ["The moments are spins alone, and a site's is that within a sphere whose radius is about 0.4 of its atom's shortest bond. That holds only a third to three quarters of a 4d or 5d ion's spin.", "The values with spin–orbit coupling rest on a further run, with no atom moved and the spins started along c. All the others leave it out.", "Without a U, r²SCAN can turn an insulating oxide or halide with moments into a metal.", "The magnetic orders were compared without spin–orbit coupling, which is strong on Re, and can change which is lowest.", "r²SCAN can give a metal moments that are too large, or that the real one lacks, and can choose the wrong order."], "caution": "Some of these results are doubtful; see the notes after them.", "structure": {"cell": {"a": 5.067, "c": 13.508}, "sites": [["Li", "6a", 0, 0, 0], ["Re", "6a", 0, 0, 0.2151], ["O", "18b", 0.0512, 0.3379, 0.295]], "relaxed_in": "r²SCAN", "starting_structure": "a calculated one from the Materials Project"}, "values": {"magnetic_order": "antiferromagnetic", "kind_of_order_is_decided_in_this_method": true, "net_moment_μB_per_formula_unit": 0.0, "site_moments_μB": {"Re": [0.59, -0.59]}, "with_spin_orbit": {"sizes_of_spin_moments_μB": {"Re": 0.53}}, "without_it_on_the_same_k_points": {"sizes_of_spin_moments_μB": {"Re": 0.59}}, "list_of_orders": [{"order": "the ground state's order (spins opposed in 2/3 of the Re–Re pairs at 3.69 Å and 2/3 at 5.06 Å)", "energy_meV_per_magnetic_atom": -30}, {"order": "spins opposed in 1/3 of the Re–Re pairs at 3.69 Å and 2/3 at 5.06 Å", "energy_meV_per_magnetic_atom": -24}, {"order": "spins opposed in half of the Re–Re pairs at 3.69 Å and none at 5.06 Å", "energy_meV_per_magnetic_atom": -21}, {"order": "spins opposed in half of the Re–Re pairs at 3.69 Å and 2/3 at 5.06 Å", "energy_meV_per_magnetic_atom": -19.1}, {"order": "spins opposed in all of the Re–Re pairs at 3.69 Å and none at 5.06 Å (0.4 μB on Re)", "energy_meV_per_magnetic_atom": -3.1}, {"order": "no moments", "energy_meV_per_magnetic_atom": 0}]}, "ground_state": {"method": "r²SCAN", "program": "dft", "energy_above_hull_meV_per_atom": 65}, "notes_on_the_results": {"notes": ["By their coarse meshes of k-points, the list's energies can be several meV off.", "Spins are opposed in 2/3 of the Re–Re pairs at 3.69 Å and in 2/3 at 5.07 Å. The spins form alternating (110) layers, 2.5 Å apart. The pairs that O bridges at over 140° are Re–O–Re at 3.69 Å (144°), 2/3 opposed.", "This is the lowest state found from eight collinear starts. The list's distances and energies, per Re, are from rougher runs with fewer k-points, on the structure relaxed from parallel spins. With the two compared states relaxed and with the full k-points, this state lies 41 meV per Re below the state without moments.", "In its magnetic order, a distortion strains the crystal by up to 0.4% and shifts atoms by up to 0.02 Å, which is averaged out in the structure that is given."]}}